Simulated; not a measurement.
{"formula": "MnFeB", "space_group": "P-1", "property": "magnetocrystalline anisotropy and orbital moments", "method": {"name": "r²SCAN with spin–orbit coupling, in the projected form, by second variation, summed by tetrahedra, without the spins' canting", "program": "dft", "known_error": "On 20 ferromagnetic metals in our tests, given their measured structures and orders, it had the measured easy direction for 16 and the anisotropy constant within a factor of two for 10, but another order can reverse its sign. r²SCAN has no unique form for spins that can tilt. On 60 random magnets with small cells, in the DFT code but with smearing, older PAW data and coarser k-meshes, the spin–orbit part in its multicollinear form, which we trust less, differed from the projected form's by a median of 21%, and had the other sign for 6."}, "notes": ["These values belong to the calculated collinear order, which may well not be the real one, and another order would have others.", "In the calculated order, spins are opposed in all of the Mn–Mn pairs at 2.35 Å and in none of the Fe–Fe pairs at 2.44 Å. The real crystal's pattern can be another.", "The remaining notes are on the crystal's structure and ground state.", "The crystal's structure is within 0.1 Å of space group C2/m.", "r²SCAN puts the magnetic metals Cr, Fe and Co too low in energy beside many of their compounds, so one that has been made can seem unstable, most of all where that element is among its competing phases.", "r²SCAN can give a metal moments that are too large, or that the real one lacks, and can choose the wrong order."], "caution": "The crystal's structure or ground state is in some doubt; see the notes after the results.", "values": {"anisotropy_constant_MJ_per_m3": 0.28, "anisotropy_energy_meV_per_magnetic_atom": 0.025, "easy_axis": "[0.08 0.63 1]", "hard_axis": "[1 0.41 0.52]", "direction_is_clear_of_the_k_point_error": true, "orbital_moments_μB": {"spins along [0.08 0.63 1]": {"Mn": 0.015, "Fe": 0.045}, "spins along [−0.08 1 −0.48]": {"Mn": 0.012, "Fe": 0.037}}}, "structure": {"cell": {"a": 4.201, "b": 4.202, "c": 4.217, "alpha": 105.68, "beta": 118.25, "gamma": 104.37}, "sites": [["Mn", "2i", 0.1569, 0.4845, 0.3318], ["Fe", "2i", 0.3253, 0.1658, 0.8471], ["B", "2i", 0.2809, 0.994, 0.2807]], "relaxed_in": "r²SCAN", "starting_structure": "a calculated one from the Materials Project"}, "ground_state": {"method": "r²SCAN", "program": "dft", "energy_above_hull_meV_per_atom": 88, "magnetic_order": "antiferromagnetic"}, "notes_on_the_results": {"notes": ["Spin–orbit coupling is added to the collinear state by second variation. In r²SCAN the spin moments within atomic spheres are Mn ±2.56, Fe ±2.32, B ±0.08 μB. The magnetic atoms are taken to be those of Mn and Fe.", "The easiest direction is [0.08 0.63 1]. Spins along [−0.08 1 −0.48] cost 0.0251 meV per magnetic atom more, and along [1 0.41 0.52], the hardest, 0.0442. The barrier between the first two is K = 0.284 MJ/m³, to within about 0.007 from the k-points and how they are summed.", "In meV per magnetic atom, the energy along [−0.08 1 −0.48] less that along [0.08 0.63 1] is made of +0.080 from spin–orbit coupling in second variation with smearing, +0.001 from removing the smearing and −0.056 from the dipolar fields between the atoms (without a sample's shape). Half the change in each element's spin–orbit energy is Mn +0.020, Fe +0.059, B +0.000. That splits what two elements cause together equally between them, and would add up to the first part if second order were exact.", "Orbital moments are means over a site's atoms, projected on orthogonalised (Löwdin) atomic orbitals, in second variation, and positive where parallel to the atom's spin.", "The dipolar part is summed over the spin density of the run without spin–orbit coupling. It leaves out each atom's field on itself, taking an atom to be all the points that lie nearest to it.", "In its projected form, r²SCAN sees the spin density only along the direction that is being tested, so a tilt of the spins away from that direction has no exchange field. Symmetry lets the spins cant when they lie along some of these directions. The projected form leaves out the energy of that canting, which can exceed the whole anisotropy, and reverse its sign.", "The finest k-mesh has 2,880 points. The directions' energies are summed on it by tetrahedra, which have no smearing but converge more slowly with the k-mesh. The density, the spin and orbital moments and the elements' shares have a Gaussian smearing of 0.1 eV. The PAW data and the cutoff, of 561 eV, are the defaults of the DFT code.", "The anisotropy is for 0 K, and includes the dipolar energy. We haven't tested the orbital moments against measurements. The anisotropy belongs to the distorted crystal, and can be quite different in space group Fmmm, with which the relaxation began.", "The remaining notes are on the crystal's structure and ground state.", "The crystal's relaxation began in space group Fmmm with 6 atoms in the primitive cell, and didn't keep that symmetry.", "Against the structure on which the magnetic orders were first compared, the lowest one's relaxation strains the crystal by up to 1.8% and shifts atoms by up to 0.15 Å."]}, "run_times": {"this_property": ["r²SCAN single point (12 atoms, 360 k-points, spin-polarised): 42 s on 8 vCPUs (Intel Xeon).", "NumPy and SciPy, dipolar sum over the spin density: 6 s on 8 vCPUs (Intel Xeon).", "r²SCAN single point with force-theorem magnetic anisotropy, continued from the converged state (12 atoms, 360 k-points, 2,880-point k-mesh for the non-self-consistent bands, spin-polarised): 8.6 min on 8 vCPUs (Intel Xeon).", "Together these used 75 vCPU-minutes."]}}